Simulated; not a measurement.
{"formula": "CoSb3(PO4)6", "space_group": "P1", "property": "Mössbauer parameters", "of": {"nucleus": "121Sb"}, "method": {"name": "r²SCAN", "program": "dft", "known_error": "In our tests its isomer shifts missed 16 measured ones by 0.5 mm/s on average, and its quadrupole couplings missed 83 measured ones of various elements, three of them Sb's, by 10% in the median."}, "notes": ["The parameters are for atoms at rest. Velocities are for the γ ray of 37.13 keV. They are calculated without the U, on the structure and in the magnetic order that r²SCAN+U gave. The coupling is eQVzz, for the ground level's tabulated quadrupole moment Q of −543 mb (Stone, IAEA, INDC(NDS)-0833, 2021). A site's number counts its element's sites in the structure's order.", "The hyperfine field rests on the calculated magnetic order, leaves out its orbital and dipolar parts, and isn't given as a value. At Sb in Pd₂MnSb it was 15% too large (Phys. Rev. C 13, OSTI 7362589).", "The isomer shift is against InSb, from the density at the nucleus by a straight line that is fitted to the measured shifts of 16 sites. In our tests that line put InSb itself at +0.47 mm/s, and not at zero. How well it ranks similar crystals hasn't been tested.", "Spin–orbit coupling is left out, which can move the gradients at and beside Sb. In our tests it moved some heavy elements' by next to nothing, and Bi's in Bi₂Se₃ by over half.", "The gradients are those of the magnetic state, whose order, uneven filling of the orbitals or slight distortion can give a site a gradient or an asymmetry that the structure's symmetry forbids.", "Where the asymmetry is near 1, the signs and Vzz's axis say little.", "The remaining notes are on the crystal's structure and ground state.", "In our tests on oxides, the gap in r²SCAN with a U missed measured ones by 0.5 eV on average, and was about as often too wide as too narrow.", "r²SCAN+U can choose the wrong magnetic order, or give one to a crystal that really has none.", "With a U, an order of the d orbitals can distort a crystal far more than it really does."], "caution": "The crystal's structure or ground state is in some doubt; see the notes after the results.", "values": {"sites": {"Sb1": {"isomer_shift_mm_per_s": 10.01, "quadrupole_coupling_mm_per_s": 1.05, "Vzz_1e21_V_per_m2": -2.39, "asymmetry": 0.82, "Vzz_axis": "at 35° to its shortest bond (to O)", "contact_hyperfine_field_T": null}, "Sb2": {"isomer_shift_mm_per_s": 9.64, "quadrupole_coupling_mm_per_s": -0.74, "Vzz_1e21_V_per_m2": 1.69, "asymmetry": 0.27, "Vzz_axis": "towards a neighbouring O", "contact_hyperfine_field_T": null}, "Sb3": {"isomer_shift_mm_per_s": 9.73, "quadrupole_coupling_mm_per_s": 0.48, "Vzz_1e21_V_per_m2": -1.1, "asymmetry": 0.37, "Vzz_axis": "towards a neighbouring O", "contact_hyperfine_field_T": null}}, "mean_isomer_shift_mm_per_s": 9.79}, "structure": {"cell": {"a": 8.265, "b": 8.278, "c": 8.822, "alpha": 62.26, "beta": 62.41, "gamma": 60.1}, "sites": [["Co", "1a", 0, 0, 0], ["Sb", "1a", 0.2821, 0.2871, 0.1467], ["Sb", "1a", 0.4911, 0.4931, 0.5239], ["Sb", "1a", 0.7901, 0.7913, 0.6279], ["P", "1a", 0.1003, 0.3912, 0.8227], ["P", "1a", 0.1744, 0.8962, 0.3225], ["P", "1a", 0.39, 0.6865, 0.8244], ["P", "1a", 0.6044, 0.1767, 0.3237], ["P", "1a", 0.6834, 0.1034, 0.8255], ["P", "1a", 0.8945, 0.6049, 0.3224], ["O", "1a", 0.014, 0.2609, 0.8416], ["O", "1a", 0.0294, 0.3946, 0.3133], ["O", "1a", 0.1266, 0.3526, 0.0006], ["O", "1a", 0.1456, 0.9428, 0.1495], ["O", "1a", 0.2594, 0.885, 0.8424], ["O", "1a", 0.2615, 0.0317, 0.3073], ["O", "1a", 0.3027, 0.3602, 0.6757], ["O", "1a", 0.3185, 0.6826, 0.3728], ["O", "1a", 0.3521, 0.5205, 0.0003], ["O", "1a", 0.36, 0.6647, 0.6743], ["O", "1a", 0.3951, 0.2624, 0.3115], ["O", "1a", 0.5176, 0.1308, 0.0005], ["O", "1a", 0.6089, 0.6504, 0.7783], ["O", "1a", 0.6135, 0.982, 0.481], ["O", "1a", 0.6231, 0.3218, 0.374], ["O", "1a", 0.6531, 0.9644, 0.7778], ["O", "1a", 0.6638, 0.3028, 0.6756], ["O", "1a", 0.6802, 0.6245, 0.3726], ["O", "1a", 0.7565, 0.1493, 0.1517], ["O", "1a", 0.8808, 0.0187, 0.8486], ["O", "1a", 0.923, 0.6176, 0.4785], ["O", "1a", 0.9442, 0.7533, 0.1486], ["O", "1a", 0.967, 0.6109, 0.7743], ["O", "1a", 0.979, 0.9266, 0.4774]], "relaxed_in": "r²SCAN+U (U = 2.3 eV on Co)", "starting_structure": "a calculated one from the Alexandria database"}, "ground_state": {"method": "r²SCAN+U", "program": "dft", "energy_above_hull_meV_per_atom": 0, "magnetic_order": "ferromagnetic", "kind_of_order_is_decided_in_this_method": false}, "notes_on_the_results": {"notes": ["At Sb1 the calculation gives a contact hyperfine field of −1.8 T, counted as positive along the crystal's net spin moment.", "At Sb2 the calculation gives a contact hyperfine field of +1.7 T, counted as positive along the crystal's net spin moment.", "At Sb3 the calculation gives a contact hyperfine field of −0.7 T, counted as positive along the crystal's net spin moment.", "By Löwdin's projections, Sb1's valence shell holds 0.90 s and 1.65 p electrons, of which the p orbital along the axis of Vzz holds 0.55 electrons, and the two across it 0.55 each on average; Sb2's valence shell holds 0.92 s and 1.65 p electrons, of which the p orbital along the axis of Vzz holds 0.55 electrons, and the two across it 0.55 each on average; Sb3's valence shell holds 0.91 s and 1.65 p electrons, of which the p orbital along the axis of Vzz holds 0.55 electrons, and the two across it 0.55 each on average. These counts move charge from anions to cations, so they compare only between sites with like neighbours, and to about 0.03 electron. In our tests an imbalance of under 0.2 electron followed the gradient poorly. In a few test crystals an s electron was worth about −19 mm/s of shift, and a p electron +1.", "The remaining notes are on the crystal's structure and ground state.", "The crystal's structure is within 0.1 Å of space group R3.", "The crystal's relaxation began in space group R3 with 34 atoms in the primitive cell, and didn't keep that symmetry.", "The magnetic order is undecided, since the lowest states are too close to rank with confidence. The spins lie 8.3 Å or more apart and hardly couple, so they would be paramagnetic at all but the lowest temperatures.", "The electrons with a U may settle in several states, and this is the lowest that a search found in this cell."]}, "run_times": {"this_property": ["r²SCAN single point, 3 runs (34 atoms, spin-polarised): from 64 s (3×3×3 k-mesh) to 3.6 min (108 k-points) on 16 vCPUs (AMD EPYC), summing to 7.5 min.", "r²SCAN single point with electric field gradients (34 atoms, 108 k-points, spin-polarised): 3.2 min on 16 vCPUs (AMD EPYC).", "Together these used 2.8 vCPU-hours."]}}